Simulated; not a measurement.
{"fragment": "Ni(CH2CHCH2)2", "formula": "NiC6H10", "covered_by": "Cl*, 6 in the cell, or 5.2 a nm²", "face": "NiSi(111)", "about": "Part of a network of reactions for the thermal atomic layer deposition of NiSi on itself. The slab was cut from the crystal at rev-vdW-DF2's lattice (a = 5.156, b = 3.364, c = 5.600 Å), and is 8.2 Å thick, with its lowest 57% of atoms held and Ni and Si outermost. In rev-vdW-DF2 it had the lowest surface energy, by only 1 to 3%, of 39 endings of 9 low-index faces that aren't polar, each in its smallest cell, at chemical potentials midway between those of the film's equilibria with its two neighbouring solids. In rev-vdW-DF2's tests of this slab with Cl, CO and an adatom, a finer k-mesh than the energies' moved an energy of adsorption by up to 0.01 eV (0.8%), a wider cell (where the site was the same) by 0.009 eV (0.7%), and more held layers by 0.03 eV (2.3%), where the percentages are of those energies' mean size.", "method": "Plane-wave PAW DFT in our DFT code. rev-vdW-DF2 made the structures and vibrations, from starts that learned potentials proposed, and r²SCAN+rVV10, optB88-vdW and RPBE are single points on those structures. optB88-vdW is close kin to rev-vdW-DF2, so their agreement shows little. RPBE has no dispersion, so it binds large fragments too weakly, to the slab and to each other. A star marks what is adsorbed. Energies are electronic, with no zero-point energy unless they say so. PET-MAD ran with D3 dispersion. The slab is Ni42Si48, with its lowest 51 atoms held, in a cell of 1.16 nm² by 27.5 Å, with a dipole correction. Its k-mesh is 2×2 shifted for structures and 3×3 shifted for energies, which are extrapolated from a Gaussian smearing of 0.2 eV. Each energy had a search for lower electronic states. rev-vdW-DF2's also tested for a magnet, and the other methods have spin only where it found one. In a bond or a structure the slab's atoms are marked (s) and the layer's (l), and z is from the slab's highest atom under the layer alone. Atoms count as bonded within 1.22 times the sum of their covalent radii plus 0.1 Å, and hollows of different stacking aren't told apart. Wavenumbers are with the slab held still, so by the reduced mass the stretch of a bond to one of its atoms is too low, by up to about half where that atom is much the lighter. The layer is held still too, so the stretch of a heavy atom's bond to one of its light atoms can be several times too low. The layer's copies are spectators, and whatever the equation names is added to them. Every structure has that same count, which stay whole on the slab but are arranged anew, and its energy is taken against the layer alone, as its own search arranged it, which needn't be the lowest way. What is added can squeeze the spectators into the rest of a small cell, which can cost more than on a wide face at this coverage. Only a metal atom that is added, bare or in a complex, may bond to spectators, and not if one of its ligands is their like. Any other bond to one counts as another species, and so as another step. Whether such a layer would form, or last at a process's temperature, isn't tested here.", "the_layer_alone_in_rev-vdW-DF2": {"copies_by_their_bonds": {"Cl to 1 Si": 6}}, "known_errors": ["Against 9 binding energies of H, O and small molecules on Ru, Rh and Ir, derived from measurements, the mean absolute error was 0.33 eV (29% of the mean size) in rev-vdW-DF2, 0.49 (43%) in r²SCAN+rVV10, 0.33 (29%) in optB88-vdW and 0.29 (25%) in RPBE. In rev-vdW-DF2, all of them were too strong. RPBE's error is mostly that of NH₃ and two alkanes, which it binds too weakly or not at all. In rev-vdW-DF2, 7 differences between them of over 0.2 eV (0.61 on average) were 25% off, and 100% had the right sign. So rev-vdW-DF2 missed our pass mark (0.2 eV and 25%, with differences under 50% off and 85% right in sign). Trends between faces are barely tested. No measured case had a halogen, a precursor or a large ligand, or was on Mo or a compound.", "In all 26 whole reactions that were checked against tabulated enthalpies (of metal halides, carbonyls and RuO₄), all four methods put the way from the gaseous precursor to the film too far uphill, by a mean 1.6 to 1.9 eV a molecule (47% to 57% of the mean size). Their spread doesn't show this error, and how it's shared among the steps is unknown.", "That check is of clean faces. Among spectators only two values were checked, water's binding among O on Ru and CO's barrier to burning among O on Rh (with 0.44 of a layer, against the measured 0.5), and the mean absolute error was 0.18 eV (20% of the mean size) in rev-vdW-DF2, 0.33 (37%) in r²SCAN+rVV10, 0.18 (21%) in optB88-vdW and 0.27 (30%) in RPBE. These are too few for a pass.", "A lower arrangement may exist. A fragment that is no step's reactant has seldom had such a start.", "Of 161 random states and tops on covered faces, a search twice as long from another seed found one lower by over 0.1 eV for 29 (18%), by 1.12 eV at most, and only a higher one for 25. It found one for 1 of the 2 that had none.", "In 14 random cases with no spin in the narrower cells, VASP's r²SCAN+rVV10 gave the saddles' heights over their two ends within 0.008 eV of this program's on average (1.0% of their mean size), and 0.04 eV at worst."], "search": "The learned potential PET-MAD relaxed 56 starts, and then 32 changes to the lowest. The starts brought the free molecule down onto the layer or into a hole in it, or took its poses from the clean face, so a lower form may lie behind a barrier. Another learned potential relaxed the lowest again. DFT relaxed 8 of the proposed structures. The given state is from one that was taken from the path of a step.", "reaction": "Ni(CH2CHCH2)2(g) → Ni(CH2CHCH2)2*", "its_energy_eV": {"covered": {"rev-vdW-DF2": -1.68, "r²SCAN+rVV10": -1.95, "optB88-vdW": -1.7, "RPBE": 0.61, "range": "2.56 eV, 172% of their mean size (0.27 eV without RPBE)", "signs": "differ, but only by RPBE's"}, "clean": {"rev-vdW-DF2": -3.2, "r²SCAN+rVV10": -3.56, "optB88-vdW": -3.25, "RPBE": -1.78}}, "rise_from_the_clean_face_eV": {"rev-vdW-DF2": 1.52, "r²SCAN+rVV10": 1.61, "optB88-vdW": 1.55, "RPBE": 2.4, "range": "0.88 eV, 50% of their mean size (0.09 eV without RPBE)", "signs": "agree"}, "entrance": "PET-MAD pressed the molecule through the layer onto the slab and lifted it off in several ways, and DFT relaxed only the highest point of the lowest one or two, with the height of its centre held and springs that keep its bonds from stretching far, which can raise it. A point whose layer then moved by over 0.8 Å is passed over, so the easiest way in may be lower. It lay 4.3 Å from the slab, and at -0.32 eV against the free molecule in rev-vdW-DF2. So no clear barrier over the gas was seen, but the potential may hide one further in.", "in_rev-vdW-DF2": {"bonded": "Ni to 3 Si; C to 1 Ni and 1 Si; C to 1 Si", "bonded_on_the_clean_face": "Ni to 2 Ni and 1 Si; C to 1 Si (×2)", "bonds_to_the_slab_Å": {"Ni1–Si(s)": [2.23, 2.32, 2.36], "C2–Si(s)": [2.03], "C2–Ni(s)": [2.24], "C15–Si(s)": [1.94]}, "own_bonds_Å": {"Ni1–C5": 2.27, "C2–C5": 1.49, "Ni1–C7": 2.19, "C5–C7": 1.38, "Ni1–C10": 2.21, "C10–C13": 1.38, "C13–C15": 1.48}, "bader_charge_e": -1.16, "bader_charges_e": {"Ni1": -0.08, "C2": -0.56, "C5": -0.08, "C7": -0.13, "C10": -0.13, "C13": -0.05, "C15": -0.62}, "work_function_eV": {"the_layer_alone": 5.55, "with_it": 4.73}, "to_the_nearest_spectators_Å": ["H8–Cl(l) 2.53", "H8–Cl(l) 2.56", "H6–Cl(l) 2.62"], "structure_Å": "Ni1 0.00 0.00 1.06; C2 -0.15 3.05 1.44; H3 0.70 3.73 1.62; H4 -1.11 3.63 1.59; C5 -0.10 1.87 2.34; H6 0.86 1.78 2.86; C7 -1.14 1.01 2.63; H8 -2.15 1.23 2.30; H9 -1.05 0.30 3.45; C10 1.39 -0.82 2.56; H11 1.09 -0.09 3.31; H12 2.46 -0.80 2.31; C13 0.67 -1.98 2.40; H14 -0.34 -2.04 2.82; C15 1.27 -3.25 1.91; H16 2.28 -3.37 2.34; H17 0.65 -4.11 2.22; Si(s) -1.27 -1.13 -0.57; Si(s) 0.10 1.92 -0.23; Si(s) 1.73 -0.16 -0.34; Ni(s) -1.38 3.72 -0.31; Si(s) 1.58 -3.46 0.01; Cl(l) -4.01 -0.47 2.04; Cl(l) -4.01 2.96 1.96; Cl(l) 3.17 2.72 2.06"}, "notes": ["Ni(CH2CHCH2)2* is bound differently on the clean face (Ni to 2 Ni and 1 Si; C to 1 Si (×2)), so the two faces' values are of unlike states."], "run_times": ["a search for a fragment's layers with the learned potential PET-MAD (106 atoms): 2,197 s on 16 vCPUs (AMD EPYC).", "anneals by molecular dynamics, and relaxations with a learned potential, and not DFT (96 atoms): 116 s on one shared H100.", "relaxations with a learned potential, and not DFT, 2 runs (96 to 113 atoms): 1 to 2 s each on one shared H100.", "rev-vdW-DF2 relaxation of a slab in our DFT code, 13 runs (96 to 113 atoms): 45 to 915 s each on 16 vCPUs (AMD EPYC, Intel Xeon).", "rev-vdW-DF2 single point on a slab in our DFT code, with a search for lower electronic states, 6 runs (96 to 113 atoms): 27 to 594 s each on 16 vCPUs (AMD EPYC, Intel Xeon).", "a search for a fragment's poses with the learned potential PET-MAD (107 atoms): 1,981 s on 16 vCPUs (AMD EPYC).", "a search for a fragment's poses among spectators with the learned potential PET-MAD (113 atoms): 1,186 s on 16 vCPUs (AMD EPYC).", "r²SCAN+rVV10 single point on a slab in our DFT code, with a search for lower electronic states, 3 runs (96 to 113 atoms): 233 to 723 s each on 16 vCPUs (Intel Xeon).", "optB88-vdW single point on a slab in our DFT code, with a search for lower electronic states, 3 runs (96 to 113 atoms): 59 to 155 s each on 16 vCPUs (AMD EPYC, Intel Xeon).", "RPBE single point on a slab in our DFT code, with a search for lower electronic states, 3 runs (96 to 113 atoms): 42 to 108 s each on 16 vCPUs (AMD EPYC, Intel Xeon).", "rev-vdW-DF2 force constants of an adsorbate by finite differences in our DFT code, 3 runs (113 atoms): 526 to 1,150 s each on 16 vCPUs (AMD EPYC, Intel Xeon).", "rev-vdW-DF2 relaxation with a molecule's height held in our DFT code, with the learned potential PET-MAD choosing the steps, 2 runs (113 atoms): 534 to 632 s each on 16 vCPUs (Intel Xeon).", "rev-vdW-DF2 single point on a slab in our DFT code, with a search for lower electronic states (113 atoms): 179 s on 32 vCPUs (AMD EPYC).", "r²SCAN+rVV10 single point on a slab in our DFT code, with a search for lower electronic states (113 atoms): 287 s on 32 vCPUs (AMD EPYC).", "optB88-vdW single point on a slab in our DFT code, with a search for lower electronic states (113 atoms): 177 s on 32 vCPUs (AMD EPYC).", "RPBE single point on a slab in our DFT code, with a search for lower electronic states (113 atoms): 180 s on 32 vCPUs (AMD EPYC)."]}